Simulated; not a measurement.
{"formula": "Al2Sn(BO3)2F2", "space_group": "I4_1/amd", "property": "lattice thermal conductivity", "of": {"temperature_K": 300}, "method": {"name": "the phonons' Boltzmann equation with three-phonon, four-phonon and isotope scattering, and wave-like tunnelling between branches, on forces from r²SCAN", "program": "The DFT code, phono3py 4.13 and FourPhonon 1.3, with our own scripts for the force constants", "known_error": "In our test of r²SCAN near 300 K on 44 crystals that are bonded in three dimensions, it lay typically 13% above single crystals' measured values and 50% above polycrystals', and one in ten was off by a factor of 2."}, "notes": ["The conductivity is a mean over directions, for the perfect lattice as it is at 0 K, whether or not that survives to this temperature.", "The force constants were fitted to the forces in 28 randomly displaced supercells, with Born charges found by perturbation theory with r²SCAN.", "The strongest bonds set the cubic forces' share, which says little of a loosely held atom.", "The carriers' medians are weighted by the heat that each mode carries, and that of the free path needn't be the product of the other two. These medians follow whichever modes still carry the heat, so more scattering can raise them.", "Branches are counted from the lowest at each wavevector.", "The phonons' mesh has 90 wavevectors, and a listed mode's share of the heat is that of all its equivalent wavevectors together. The modes nearest Γ also stand for the longer waves that the mesh misses, so their shares, and those of the lowest frequencies, depend on the mesh.", "Tunnelling between branches is in the conductivity, and is left out of the shares of the heat and of the medians.", "The grains' walls are taken to scatter every phonon. The values by axis within one grain have the bulk crystal's tunnelling.", "An element's sites are numbered in the order in which the structure lists them.", "Wavevectors q are in the reciprocal axes of the conventional cell.", "The values leave out spin–orbit coupling.", "The remaining notes are on the crystal's structure and ground state.", "The gap in r²SCAN is typically 20 to 30% too narrow, by our tests."], "structure": {"origin_choice": 2, "cell": {"a": 11.868, "c": 10.301}, "sites": [["Al", "16f", 0.1229, 0, 0], ["Sn", "8e", 0, 0.25, 0.1565], ["B", "16h", 0, 0.0851, 0.7761], ["O", "16h", 0, 0.0138, 0.8801], ["O", "32i", 0.0957, 0.1276, 0.72], ["F", "16g", 0.2294, 0.4794, 0.875]], "relaxed_in": "r²SCAN", "starting_structure": "a measured one from the Crystallography Open Database"}, "values": {"conductivity_W_per_m_K": 4.0, "conductivity_by_axis_W_per_m_K": {"a": 3.7, "b": 3.7, "c": 4.4}, "isotopically_pure_conductivity_W_per_m_K": 4.0, "conductivity_in_100_nm_grains_W_per_m_K": 2.6, "conductivity_by_axis_within_one_100_nm_grain_W_per_m_K": {"a": 2.7, "b": 2.7, "c": 2.3}, "frequency_below_which_heat_is_carried_in_100_nm_grains_cm-1": {"50%": 76, "90%": 286}, "percent_of_heat_by_the_lowest_three_branches_in_100_nm_grains": 38, "lattice_thermal_diffusivity_mm2_per_s": 2.1, "isochoric_heat_capacity_MJ_per_m3_K": 1.88, "heat_carriers": {"median_free_path_nm": 46, "median_speed_km_per_s": 2.6, "median_lifetime_ps": 15, "percent_of_heat_capacity_that_carries_half_the_heat": 0.58}, "frequency_below_which_heat_is_carried_cm-1": {"50%": 61, "90%": 206}, "percent_of_heat_by_frequency_cm-1": {"0 to 50": 45, "50 to 100": 28, "100 to 150": 10, "150 to 200": 6, "200 to 250": 3, "250 to 300": 2, "300 to 350": 1, "over 350": 4}, "percent_of_heat_by_branch": {"1": 15, "2": 22, "3": 18, "4": 12, "5": 1, "6": 0, "7 to 156": 31}, "modes_that_carry_the_most_heat": [{"branch": 3, "at": "q = (0, 0, 1/5)", "equivalent_wavevectors": 2, "frequency_cm-1": 33, "speed_km_per_s": 4.8, "lifetime_ps": 100, "percent_of_heat": 10.7}, {"branch": 2, "at": "q = (1/3, 0, 0)", "equivalent_wavevectors": 4, "frequency_cm-1": 34, "speed_km_per_s": 3.3, "lifetime_ps": 41, "percent_of_heat": 7.0}, {"branch": 4, "at": "q = (1/3, 0, 0)", "equivalent_wavevectors": 4, "frequency_cm-1": 67, "speed_km_per_s": 5.2, "lifetime_ps": 15, "percent_of_heat": 6.5}, {"branch": 2, "at": "q = (1/3, 0, 1/5)", "equivalent_wavevectors": 8, "frequency_cm-1": 37, "speed_km_per_s": 2.6, "lifetime_ps": 38, "percent_of_heat": 6.1}, {"branch": 2, "at": "q = (0, 0, 1/5)", "equivalent_wavevectors": 2, "frequency_cm-1": 23, "speed_km_per_s": 3.4, "lifetime_ps": 88, "percent_of_heat": 4.5}, {"branch": 1, "at": "q = (0, 0, 1/5)", "equivalent_wavevectors": 2, "frequency_cm-1": 23, "speed_km_per_s": 3.4, "lifetime_ps": 88, "percent_of_heat": 4.5}, {"branch": 1, "at": "q = (1/3, 0, 0)", "equivalent_wavevectors": 4, "frequency_cm-1": 29, "speed_km_per_s": 2.7, "lifetime_ps": 37, "percent_of_heat": 4.2}, {"branch": 4, "at": "q = (1/3, 0, 1/5)", "equivalent_wavevectors": 8, "frequency_cm-1": 69, "speed_km_per_s": 3.2, "lifetime_ps": 10, "percent_of_heat": 2.5}], "heat_capacity_weighted_anharmonic_linewidth_percent_of_frequency": 1.2, "cubic_forces_at_classical_thermal_displacements_percent_of_harmonic": 12, "four_phonon_percent_of_heat_carrying_phonons_scattering": 8, "tunnelling_percent_of_conductivity": 13}, "ground_state": {"method": "r²SCAN", "program": "dft", "energy_above_hull_meV_per_atom": 0, "magnetic_order": "none"}, "notes_on_the_results": {"notes": ["The conductivity would be 8% higher without four-phonon scattering, and 1% higher in the relaxation-time approximation.", "Our own correction for the longest sound waves, which phono3py's mesh samples poorly, gives 15% of the conductivity.", "Tunnelling isn't calculated again for the mean values without four-phonon scattering, with one isotope of each element and in grains, but is held at 0.50 W/(m K).", "By the fitted force constants, the lowest optical mode at Γ is 67 cm⁻¹, moving the atoms mostly perpendicular to c, with 80% of its kinetic energy on Sn and 11% on O; and the lowest mode of the waves that double the cell, at the zone-boundary point q = (0, 0, 1), is 35 cm⁻¹, with 59% of its kinetic energy on Sn, 16% on O (10% on O2), 12% on Al and 10% on F. Under 40 cm⁻¹ the fit can be off by tens of cm⁻¹, and can hide a weak instability.", "A separate calculation of its harmonic spectrum, by frozen waves, found no imaginary mode at its own wavevectors."]}, "run_times": {"this_property": ["Drawing of randomly displaced supercells: 5 s on 4 vCPUs (AMD EPYC).", "r²SCAN single point, 32 runs: from 15 s (156 atoms, 2 k-points) to 68 s (260 atoms, 4 k-points) on 16 vCPUs (AMD EPYC), summing to 17 min.", "r²SCAN DFPT permittivity and Born charges with their ground state (52 atoms, 3×3×3 k-mesh, further k-points of its own for the field's response): 30 s on 16 vCPUs (AMD EPYC).", "phono3py and FourPhonon, phonon Boltzmann transport with three-phonon scattering and randomly sampled four-phonon processes, after a fit of force constants to given forces (52 atoms, 90 three-phonon q-points): 9.7 min on 16 vCPUs (AMD EPYC).", "Together these used 7.3 vCPU-hours."]}}